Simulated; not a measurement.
{"formula": "Y4Sc3", "space_group": "R-3", "property": "Bader charges", "method": {"name": "r²SCAN, with Bader's analysis of the density", "program": "our DFT code", "known_error": "In our tests on over 100 crystals, our DFT code's and VASP's mean charges of an element differed by 0.01 e in the median, and by about 0.3 e at most, in perchlorates, where our DFT code's match a calculation with all the electrons."}, "notes": ["Sites are numbered by element in the order of the structure's list, and are given only where an element's atoms differ by 0.05 e or more.", "A Bader charge is not an oxidation state: in a salt it's usually smaller, and in an alloy it also counts how the atoms share the space.", "Our own script averages the atoms' charges, and gives any maximum of the density on a bond between two like atoms of a non-metal or metalloid to those atoms.", "Electrons between the atoms, as in an electride, count as an atom's unless the density has a maximum there."], "caution": "The crystal's structure or ground state is in some doubt; see the notes after the results.", "values": {"mean_charges_e": {"Y": 0.53, "Sc": -0.7}, "charges_of_unlike_sites_e": {"Y1": 0.26, "Y2": 0.61, "Y3": 0.56}, "mean_basin_volumes_Å3": {"Y": 26.8, "Sc": 33.3}}, "structure": {"cell": {"a": 14.551, "c": 6.776}, "sites": [["Y", "3a", 0, 0, 0], ["Y", "3b", 0, 0, 0.5], ["Y", "18f", 0.0537, 0.2485, 0.2045], ["Sc", "18f", 0.056, 0.2439, 0.7046]], "relaxed_in": "r²SCAN", "starting_structure": "a calculated one from the Alexandria database"}, "ground_state": {"method": "r²SCAN", "program": "our DFT code", "energy_above_hull_meV_per_atom": 111, "magnetic_order": "ferromagnetic", "kind_of_order_is_decided_in_this_method": false}, "notes_on_the_results": {"notes": ["The remaining notes are on the crystal's structure and ground state.", "The magnetic order is undecided, since the lowest states are too close to rank with confidence. DFT often gives a metal weak moments that the real one lacks, so this one's may not be real."]}, "run_times": {"this_property": ["Our DFT code, r²SCAN single point with Bader charges (14 atoms, 256 k-points, spin-polarised): 1.7 min on 16 vCPUs (Intel Xeon)."]}}